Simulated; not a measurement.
{"formula": "ZnSiO3", "space_group": "R-3", "property": "orbital make-up of the electronic states", "method": {"name": "r²SCAN, with Löwdin's projections of the states", "program": "our DFT code", "known_error": "In our tests on 61 crystals, our DFT code and VASP agreed within 0.05 eV on a centre and 1 point on a share nine times in ten, but another choice of orbitals often changes a share by 10 to 60% of itself, and typically moves a centre by 0.1 eV, or by 0.3 for an early metal's d and 0.7 for a metal's p."}, "notes": ["Our DFT code projects the states on free atoms' orbitals, made orthogonal by Löwdin's method, and our own script averages over energy, so counts and shares are approximate.", "A shell's centre is the mean energy of the middle 80% of its filled states, over all its element's atoms, and its marks are the means around their 10% and 90% points. Its count includes its share of the bonds, so a formally empty shell has one too.", "What a shell has below the lowest energy that is counted, as in the 2s bands of N, O and F, is left out, so its count can be short.", "In our tests against measurement (in arXiv:1505.05245 and arXiv:2007.11150), r²SCAN put the d states of Zn and Cd 1.6 to 3.2 eV too high.", "Energies are from the valence-band top, and states are counted down to −12 eV, or −17 for Zn 3d. A shell may have gaps between its marks, so its centre is a mean and needn't be a level. Weight in a distant band can pull a mark far out, and the centre too.", "The shares of the highest filled and the lowest empty state are means over any states that are degenerate with them. Those within 0.3 eV can differ, since a flatter band nearby can outweigh that state.", "The remaining notes are on the crystal's structure and ground state.", "The gap in r²SCAN is typically 20 to 30% too narrow, by our tests."], "caution": "Some of these results are doubtful; see the notes after them.", "values": {"filled_shells": {"Zn 3d": {"electrons_per_atom": 9.9, "centre_eV": -4.04, "lower_mark_eV": -5.4, "upper_mark_eV": -2.0}, "Si 3p": {"electrons_per_atom": 0.9, "centre_eV": -4.9, "lower_mark_eV": -6.6, "upper_mark_eV": -2.4}, "O 2p": {"electrons_per_atom": 5.2, "centre_eV": -3.01, "lower_mark_eV": -6.7, "upper_mark_eV": -0.4}}, "shares_within_0.3_eV_of_the_valence_band_top_percent": {"O 2p": 85, "Zn 3d": 13, "the rest": 2}, "shares_within_0.3_eV_of_the_conduction_band_bottom_percent": {"O 2p": 5, "Si 3p": 1, "the rest": 94}, "shares_of_the_highest_filled_state_percent": {"O 2p": 88, "Zn 3d": 10, "the rest": 2}, "shares_of_the_lowest_empty_state_percent": {"O 2p": 2, "the rest": 98}}, "structure": {"cell": {"a": 4.748, "c": 13.774}, "sites": [["Zn", "6c", 0, 0, 0.132], ["Si", "6c", 0, 0, 0.3397], ["O", "18f", 0.0091, 0.3816, 0.9281]], "relaxed_in": "r²SCAN", "starting_structure": "a calculated one from the Open Quantum Materials Database"}, "ground_state": {"method": "r²SCAN", "program": "our DFT code", "energy_above_hull_meV_per_atom": 115, "magnetic_order": "none"}, "notes_on_the_results": {"notes": ["The rest of the states lies in shells that aren't named, such as most elements' outer s, or in no orbital, as between the atoms. At the conduction-band bottom it is so large that the named shells are a poor description. Most metals' empty p shells aren't projected on, so their neighbours' counts and shares take in part of that weight.", "The remaining notes are on the crystal's structure and ground state.", "Another structure of this formula, a measured one (COD 2106565) in space group C2/c, lies 88 meV per atom below the crystal."]}, "run_times": {"this_property": ["Our DFT code, r²SCAN single point with density of states (10 atoms, 7×7×7 k-mesh, 14×14×14 k-mesh for the density of states): 8 s on 16 vCPUs (AMD EPYC)."]}}